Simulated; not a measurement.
{"material": "Ag(001) on NbB(111) (CrB structure)", "family": "metal films on borides", "design": {"metal": "Ag(001)", "substrate": "NbB(111)"}, "interface": "Ag(001) on NbB(111) (CrB structure)", "metal_structure": "fcc", "model": "A clean film on a clean face, at 0 K. It is strained to a common cell with at least six of its atoms to a layer, and never to a smaller one or a multiple of that, even where the two lattices match, so it usually meets the face at many different sites. The work of adhesion is the work to part them, or twice the metal's surface energy if that is less. The contact angle follows from it by the Young–Dupré equation.", "method": "r²SCAN+rVV10 with PAW at 450 eV, in the DFT code. The learned potential PET-MAD searched for the face's reconstruction and the film's placing, and DFT relaxed the lowest that it found, with the ceramic's lower half held and the film's outer layers rigid. There is no dipole correction. Each material's crystal and surface energy, and an insulator's band edges, were calculated once beforehand, and aren't among this design's timed runs.", "check_against_measurements": {"summary": "The work of adhesion was compared with published wetting, mostly read at second hand (Samsonov 1973, Passerone 2006 and 2007, and others). Nearly all is of liquid drops, whose works were divided by 0.78, the median ratio of the liquids' measured tensions to the calculated surface energies. On 18 pairs, changes were 1.21 J/m² off, against 1.36 for predicting none. All 18 were calculated to wet fully, though 13 were measured at over 90°, perhaps on oxidised faces. Each value is then twice the metal's surface energy, whatever the substrate. With one disputed pair, Cu on TiB₂, the method is no better than predicting no change. The height is unchecked. Those pairs are all on TiB₂, ZrB₂ and HfB₂, so the other borides are unchecked, as are films of Sb, Bi and compounds.", "properties": {"work of adhesion": {"bar": "missed, with an error in a change of 1.21 J/m² where at most 0.45 was allowed, and 55% of signs right where 80% were needed", "least_change_taken_as_resolved": "1.3 J/m²"}}}, "work_of_adhesion_J_per_m2": 2.59, "work_to_part_J_per_m2": 2.6, "work_to_part_before_sides_relax_J_per_m2": 2.72, "work_to_part_by_PET_MAD_J_per_m2": 2.33, "given_back_as_sides_relax_J_per_m2": {"film": 0.08, "ceramic": 0.04}, "contact_angle_degrees": 0, "metal_surface_energy_J_per_m2": 1.29, "ceramic_surface_energy_mean_of_both_faces_J_per_m2": 3.44, "first_layer_above_highest_ceramic_atom_angstrom": 2.02, "first_layer_to_nearest_ceramic_atom": {"Ag–B": {"least_angstrom": 2.23, "mean_angstrom": 2.6, "film_atoms": 10, "film_atoms_near_the_least": 5, "near_means_within_angstrom": 0.35}, "Ag–Nb": {"least_angstrom": 2.75, "mean_angstrom": 2.86, "film_atoms": 10, "film_atoms_near_the_least": 10, "near_means_within_angstrom": 0.35}}, "in_the_top_angstrom_of_a_cell_of_the_bare_face": "2 B and 2 Nb", "area_angstrom2": 82.4, "film_principal_strains": [0.0178, -0.0252], "angle_as_laid_between_film_shortest_in_plane_bond_and_face_shortest_repeat_degrees": 38.1, "k_mesh": [5, 2, 1], "crystals": ["NbB is indexed in Cmcm, with a = 3.293 Å, b = 8.729 Å, c = 3.163 Å, as DFT relaxed it. It started from the Crystallography Open Database's entry 1511254, which PET-MAD relaxed first."], "structure_relaxed_by_PET_MAD": {"cell_angstrom": [[-3.503, 4.416, 0.0], [-11.655, -8.831, 0.0], [0.0, 0.0, 26.587]], "elements": ["B", "B", "B", "B", "Nb", "Nb", "Nb", "Nb", "Nb", "Nb", "Nb", "Nb", "B", "B", "B", "B", "B", "B", "B", "B", "Nb", "Nb", "Nb", "Nb", "Nb", "Nb", "Nb", "Nb", "B", "B", "B", "B", "B", "B", "B", "B", "Nb", "Nb", "Nb", "Nb", "Nb", "Nb", "Nb", "Nb", "B", "B", "B", "B", "B", "B", "B", "B", "Nb", "Nb", "Nb", "Nb", "Nb", "Nb", "Nb", "Nb", "B", "B", "B", "B", "Ag", "Ag", "Ag", "Ag", "Ag", "Ag", "Ag", "Ag", "Ag", "Ag", "Ag", "Ag", "Ag", "Ag", "Ag", "Ag", "Ag", "Ag", "Ag", "Ag", "Ag", "Ag", "Ag", "Ag", "Ag", "Ag", "Ag", "Ag", "Ag", "Ag", "Ag", "Ag", "Ag", "Ag", "Ag", "Ag", "Ag", "Ag", "Ag", "Ag"], "positions_angstrom": [[-9.255, -0.478, 5.5], [-10.417, -4.894, 5.5], [-3.428, 3.938, 5.5], [-4.59, -0.478, 5.5], [-5.82, -2.523, 5.596], [-10.485, -2.523, 5.596], [-11.647, -6.939, 5.596], [-4.657, 1.892, 5.596], [-8.124, -4.263, 6.088], [-12.788, -4.263, 6.088], [-2.296, 0.152, 6.088], [-6.961, 0.152, 6.088], [-8.265, -1.874, 6.096], [-9.428, -6.29, 6.096], [-2.438, 2.542, 6.096], [-3.6, -1.874, 6.096], [-9.235, -2.763, 7.583], [-10.397, -7.179, 7.583], [-3.408, 1.652, 7.583], [-4.57, -2.763, 7.583], [-9.355, -0.367, 7.799], [-10.517, -4.783, 7.799], [-3.527, 4.048, 7.799], [-4.69, -0.367, 7.799], [-6.98, -2.128, 8.24], [-11.645, -2.128, 8.24], [-12.807, -6.543, 8.24], [-5.818, 2.288, 8.24], [-8.271, -4.148, 8.431], [-12.936, -4.148, 8.431], [-2.444, 0.267, 8.431], [-7.109, 0.267, 8.431], [-8.054, -0.634, 9.838], [-9.218, -5.051, 9.858], [-13.885, -5.046, 9.852], [-3.391, -0.63, 9.839], [-9.348, -2.658, 10.042], [-10.511, -7.07, 10.037], [-3.53, 1.766, 10.028], [-4.688, -2.651, 10.031], [-6.965, -4.419, 10.457], [-11.629, -4.421, 10.45], [-1.138, -0.005, 10.429], [-5.8, 0.0, 10.433], [-7.094, -2.021, 10.669], [-11.766, -2.018, 10.676], [-12.934, -6.428, 10.657], [-5.936, 2.402, 10.658], [-8.015, -2.916, 12.104], [-12.686, -2.924, 12.104], [-2.226, 1.499, 12.061], [-6.874, 1.507, 12.071], [-8.184, -0.529, 12.209], [-9.364, -4.969, 12.259], [-14.012, -4.957, 12.261], [-3.514, -0.527, 12.22], [-5.804, -2.255, 12.649], [-10.457, -2.275, 12.638], [-11.669, -6.74, 12.614], [-4.676, 2.122, 12.646], [-7.048, -4.298, 12.796], [-11.699, -4.31, 12.761], [-1.249, 0.103, 12.7], [-5.905, 0.121, 12.721], [-15.884, -4.848, 14.838], [-13.627, -2.989, 14.863], [-11.54, -1.176, 14.972], [-9.264, 0.378, 14.887], [-18.542, -6.826, 14.652], [-17.696, -2.729, 14.613], [-15.511, -0.806, 14.927], [-13.315, 0.929, 15.039], [-11.021, 2.629, 14.893], [-20.15, -4.517, 14.81], [-18.105, -4.698, 16.825], [-15.814, -2.895, 16.904], [-13.534, -1.097, 17.028], [-11.185, 0.719, 17.042], [-8.814, 2.412, 16.891], [-16.357, -6.895, 16.789], [-14.058, -5.12, 16.944], [-11.786, -3.284, 17.039], [-9.441, -1.501, 17.012], [-7.059, 0.223, 16.926], [-16.122, -4.856, 19.05], [-13.791, -3.089, 19.05], [-11.46, -1.323, 19.05], [-9.129, 0.443, 19.05], [-18.453, -6.622, 19.05], [-17.874, -2.648, 19.05], [-15.543, -0.881, 19.05], [-13.212, 0.885, 19.05], [-10.881, 2.651, 19.05], [-20.204, -4.414, 19.05], [-18.163, -4.635, 21.087], [-15.832, -2.868, 21.087], [-13.502, -1.102, 21.087], [-11.171, 0.664, 21.087], [-8.84, 2.43, 21.087], [-16.412, -6.842, 21.087], [-14.081, -5.076, 21.087], [-11.75, -3.31, 21.087], [-9.419, -1.544, 21.087], [-7.088, 0.222, 21.087]]}, "structure_relaxed_by_DFT": {"cell_angstrom": [[-3.503, 4.416, 0.0], [-11.655, -8.831, 0.0], [0.0, 0.0, 26.587]], "elements": ["B", "B", "B", "B", "Nb", "Nb", "Nb", "Nb", "Nb", "Nb", "Nb", "Nb", "B", "B", "B", "B", "B", "B", "B", "B", "Nb", "Nb", "Nb", "Nb", "Nb", "Nb", "Nb", "Nb", "B", "B", "B", "B", "B", "B", "B", "B", "Nb", "Nb", "Nb", "Nb", "Nb", "Nb", "Nb", "Nb", "B", "B", "B", "B", "B", "B", "B", "B", "Nb", "Nb", "Nb", "Nb", "Nb", "Nb", "Nb", "Nb", "B", "B", "B", "B", "Ag", "Ag", "Ag", "Ag", "Ag", "Ag", "Ag", "Ag", "Ag", "Ag", "Ag", "Ag", "Ag", "Ag", "Ag", "Ag", "Ag", "Ag", "Ag", "Ag", "Ag", "Ag", "Ag", "Ag", "Ag", "Ag", "Ag", "Ag", "Ag", "Ag", "Ag", "Ag", "Ag", "Ag", "Ag", "Ag", "Ag", "Ag", "Ag", "Ag"], "positions_angstrom": [[-9.255, -0.478, 5.5], [-10.417, -4.894, 5.5], [-3.428, 3.938, 5.5], [-4.59, -0.478, 5.5], [-5.82, -2.523, 5.596], [-10.485, -2.523, 5.596], [-11.647, -6.939, 5.596], [-4.657, 1.892, 5.596], [-8.124, -4.263, 6.088], [-12.788, -4.263, 6.088], [-2.296, 0.152, 6.088], [-6.961, 0.152, 6.088], [-8.265, -1.874, 6.096], [-9.428, -6.29, 6.096], [-2.438, 2.542, 6.096], [-3.6, -1.874, 6.096], [-9.235, -2.763, 7.583], [-10.397, -7.179, 7.583], [-3.408, 1.652, 7.583], [-4.57, -2.763, 7.583], [-9.355, -0.367, 7.799], [-10.517, -4.783, 7.799], [-3.527, 4.048, 7.799], [-4.69, -0.367, 7.799], [-6.98, -2.128, 8.24], [-11.645, -2.128, 8.24], [-12.807, -6.543, 8.24], [-5.818, 2.288, 8.24], [-8.271, -4.148, 8.431], [-12.936, -4.148, 8.431], [-2.444, 0.267, 8.431], [-7.109, 0.267, 8.431], [-8.059, -0.623, 9.807], [-9.224, -5.041, 9.829], [-13.889, -5.039, 9.824], [-3.395, -0.622, 9.806], [-9.355, -2.646, 10.014], [-10.518, -7.065, 10.015], [-3.536, 1.774, 10.004], [-4.696, -2.64, 10.002], [-6.982, -4.39, 10.449], [-11.643, -4.396, 10.443], [-1.15, 0.017, 10.419], [-5.814, 0.025, 10.423], [-7.103, -2.0, 10.643], [-11.77, -2.002, 10.648], [-12.943, -6.414, 10.629], [-5.948, 2.418, 10.634], [-8.047, -2.888, 12.097], [-12.71, -2.902, 12.088], [-2.247, 1.513, 12.042], [-6.906, 1.528, 12.061], [-8.198, -0.495, 12.16], [-9.368, -4.936, 12.211], [-14.026, -4.934, 12.212], [-3.537, -0.497, 12.167], [-5.815, -2.213, 12.633], [-10.475, -2.241, 12.629], [-11.693, -6.706, 12.604], [-4.696, 2.16, 12.634], [-7.066, -4.255, 12.785], [-11.723, -4.288, 12.752], [-1.279, 0.124, 12.683], [-5.936, 0.158, 12.704], [-15.87, -4.795, 14.783], [-13.608, -2.977, 14.788], [-11.53, -1.183, 14.952], [-9.264, 0.383, 14.825], [-18.57, -6.765, 14.61], [-17.719, -2.688, 14.573], [-15.517, -0.805, 14.893], [-13.321, 0.896, 14.991], [-11.05, 2.628, 14.846], [-20.184, -4.471, 14.756], [-18.129, -4.671, 16.767], [-15.815, -2.877, 16.844], [-13.538, -1.106, 16.951], [-11.188, 0.723, 16.968], [-8.838, 2.424, 16.807], [-16.372, -6.86, 16.724], [-14.061, -5.101, 16.872], [-11.776, -3.272, 16.967], [-9.446, -1.509, 16.929], [-7.082, 0.242, 16.854], [-16.129, -4.844, 18.934], [-13.798, -3.078, 18.934], [-11.467, -1.312, 18.934], [-9.136, 0.454, 18.934], [-18.46, -6.611, 18.934], [-17.88, -2.637, 18.934], [-15.549, -0.87, 18.934], [-13.218, 0.896, 18.934], [-10.887, 2.662, 18.934], [-20.211, -4.403, 18.934], [-18.17, -4.624, 20.971], [-15.839, -2.858, 20.971], [-13.508, -1.091, 20.971], [-11.177, 0.675, 20.971], [-8.846, 2.441, 20.971], [-16.418, -6.832, 20.971], [-14.088, -5.065, 20.971], [-11.757, -3.299, 20.971], [-9.426, -1.533, 20.971], [-7.095, 0.234, 20.971]]}, "work_of_adhesion_is_capped": "The calculated work to part is larger than the metal's own work of cohesion, so the work of adhesion is the latter. The work to part is the interface's, and a margin of under about 0.1 J/m² doesn't settle which would break first.", "run_times": ["search of a film's placings with PET-MAD (104 atoms): 50 s on 16 vCPUs (AMD EPYC).", "r²SCAN+rVV10 relaxation of a slab, 5 runs (40 to 104 atoms): 99 to 383 s each on 16 vCPUs (Intel Xeon)."]}